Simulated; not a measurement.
{"formula": "BaPd2Si2", "space_group": "C2/m", "property": "orbital make-up of the electronic states", "method": {"name": "r²SCAN, with Löwdin's projections of the states", "program": "our DFT code", "known_error": "In our tests on 61 crystals, our DFT code and VASP agreed within 0.05 eV on a centre and 1 point on a share nine times in ten, but another choice of orbitals often changes a share by 10 to 60% of itself, and typically moves a centre by 0.1 eV, or by 0.3 for an early metal's d and 0.7 for a metal's p."}, "notes": ["Our DFT code projects the states on free atoms' orbitals, made orthogonal by Löwdin's method, and our own script averages over energy, so counts and shares are approximate.", "A shell's centre is the mean energy of the middle 80% of its filled states, over all its element's atoms, and its marks are the means around their 10% and 90% points. Its count includes its share of the bonds, so a formally empty shell has one too.", "Energies are from the Fermi level, and states are counted down to −12 eV, or −17 for Ba 5p and Si 3p. A shell may have gaps between its marks, so its centre is a mean and needn't be a level. Weight in a distant band can pull a mark far out, and the centre too.", "Densities of states are of both spins, and are converged to about 5%, except beside narrow peaks and in dips. Those at the Fermi level are averaged over about 0.1 eV, so beside a steep edge they take in its tail.", "The rest of the states lies in shells that aren't named, such as most elements' outer s, or in no orbital, as between the atoms. Most metals' empty p shells aren't projected on, so their neighbours' counts and shares take in part of that weight.", "The empty d shell of Ba is projected on for the shares, and not for the counts.", "The d shell of Ba is wide enough to take in part of the neighbours' states, so its weight at the Fermi level can be too high.", "These states are calculated without spin–orbit coupling, which would split Ba 5p."], "caution": "The crystal's structure or ground state is in some doubt; see the notes after the results.", "values": {"filled_shells": {"Ba 5p": {"electrons_per_atom": 6.0, "centre_eV": -13.89, "lower_mark_eV": -14.0, "upper_mark_eV": -13.5}, "Pd 4d": {"electrons_per_atom": 9.3, "centre_eV": -3.95, "lower_mark_eV": -5.8, "upper_mark_eV": -2.3}, "Si 3p": {"electrons_per_atom": 3.1, "centre_eV": -3.07, "lower_mark_eV": -6.6, "upper_mark_eV": -0.6}}, "states_at_the_fermi_level_per_eV_per_atom": 0.31, "mean_states_per_eV_per_atom_in_ranges_from_the_fermi_level": {"−1.5 to 0 eV": 0.42, "−0.3 to 0 eV": 0.33, "0 to 0.3 eV": 0.3, "0 to 1.5 eV": 0.4}, "shares_at_the_fermi_level_percent": {"Si 3p": 45, "Pd 4d": 23, "Ba 5d": 19, "the rest": 13}, "states_at_the_fermi_level_per_eV_per_atom_of_its_element": {"Ba 5d": 0.3, "Pd 4d": 0.18, "Si 3p": 0.36}}, "structure": {"cell": {"a": 5.618, "b": 6.995, "c": 6.182, "beta": 111.62}, "sites": [["Ba", "2a", 0, 0, 0], ["Pd", "4h", 0, 0.2029, 0.5], ["Si", "4i", 0.3718, 0, 0.6358]], "relaxed_in": "r²SCAN", "starting_structure": "a calculated one from the Alexandria database"}, "ground_state": {"method": "r²SCAN", "program": "our DFT code", "energy_above_hull_meV_per_atom": 25, "magnetic_order": "none"}, "notes_on_the_results": {"notes": ["Within 1.5 eV of the Fermi level the density of states, per eV and atom and averaged over about 0.1 eV, is highest (0.58) at −0.75 eV. Within 1.5 eV of the Fermi level it is lowest (0.29) at +0.25 eV.", "The remaining notes are on the crystal's structure and ground state.", "The crystal lies 25 meV per atom above another structure of this formula, one built by analogy with a form of BaPt₂Si₂, in space group C2/c."]}, "run_times": {"this_property": ["Our DFT code, r²SCAN single point with density of states, 2 runs (5 atoms, 486 k-points, 3,072-point k-mesh for the density of states): 12 to 17 s each on 16 vCPUs (AMD EPYC).", "Of these, the runs added for the analysis of the shells (methods run: r²SCAN) used 4.5 vCPU-minutes.", "Of these, the runs added for the analysis of the Fermi level (methods run: r²SCAN) used 3.2 vCPU-minutes.", "A calculation may also rest on runs that weren't added for it."]}}